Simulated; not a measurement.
{"formula": "HgCdSeS", "space_group": "R3m", "property": "refractive index and optical absorption", "method": {"name": "r²SCAN+rVV10 by independent particles, moved to HSE06's gap, without excitons, local fields, phonons or spin–orbit coupling", "program": "dft", "known_error": "In our tests on 54 crystals with direct gaps over 1.2 eV, it missed the refractive index measured below the gap by 3% on average, while Abbe numbers were about a quarter too high, and absorption near the edge was often only half the measured."}, "notes": ["The remaining notes are on the crystal's structure and ground state.", "The ground state's two gaps alone don't show whether spin–orbit coupling has inverted the bands."], "caution": "Some of these results are doubtful; see the notes after them.", "values": {"refractive_index_at_long_wavelengths": 2.83, "electronic_permittivity": 8.0, "refractive_index_at_589_nm": 2.77, "refractive_index_at_589_nm_by_polarisation": {"across c": 2.76, "along c": 2.78}, "birefringence_at_long_wavelengths": 0.157, "birefringence_at_589_nm": 0.017, "abbe_number": null, "onset_of_direct_absorption_at_1_per_μm_eV": 0.71, "onset_above_band_gap_eV": 0.02, "onset_of_direct_absorption_at_10_per_μm_eV": 2.16, "direct_absorption_at_589_nm_per_μm": 9.6, "efficiency_of_an_ideal_solar_cell_0.5_μm_thick_by_direct_absorption_percent": 22.6}, "structure": {"cell": {"a": 4.24, "c": 20.781}, "sites": [["Hg", "3a", 0, 0, 0], ["Cd", "3a", 0, 0, 0.4918], ["Se", "3a", 0, 0, 0.6193], ["S", "3a", 0, 0, 0.1228]], "relaxed_in": "r²SCAN+rVV10", "starting_structure": "a calculated one from the Alexandria database"}, "ground_state": {"method": "r²SCAN+rVV10", "program": "dft", "energy_above_hull_meV_per_atom": 36, "magnetic_order": "none"}, "notes_on_the_results": {"notes": ["Every transition is moved up by 0.52 eV, which makes the least direct gap 0.69 eV, as in HSE06. That is also its band gap.", "The transition across r²SCAN+rVV10's least direct gap, at Γ, is allowed: its Kane energy 2|p|²/m is 5.3 eV, as a mean over polarisations (7.9 across c and 0.00 along c). That is summed over the 2 transitions within about 0.03 eV of the lowest.", "Some polarisation reaches 1 per μm at 0.70 eV, and at 0.97 eV all of them do, a spread of 0.28 eV. By axis, it is first reached at 0.70 eV across c and 0.97 eV along c.", "Up to 8 eV, the mean ε₂, smoothed, has peaks of 5.9 at 3.7 eV, 11 at 6.4 eV and 7.4 at 7.6 eV.", "Light of 589 nm lies above the direct gap, so the index there is the real part of a complex one, which we haven't tested and which can change fast with the wavelength. The mean index doesn't rise from 656 nm to 486, where it is 2.76 and 2.75, so it has no Abbe number.", "Sunlight (AM1.5G) offers 60.9 mA/cm² above the band gap of 0.69 eV, of which a film 500 nm thick on a mirror, with no reflection at its front, absorbs 59.0. With only the radiative loss of a perfect absorber with that gap, a film's efficiency would be 22.6%. That is as uncertain as the absorption near the edge.", "The shift exceeds the gap that it corrects, so the strength of the absorption near the edge is uncertain. If p, d or f levels of Hg form a band edge, spin–orbit coupling mixes them, which can shrink the spread between polarisations.", "Spin–orbit coupling, which is left out, narrows the least direct gap by 0.11 eV, and may move the onsets by as much.", "The onsets share the error of HSE06's gap. In our tests on 27 semiconductors to which it gave under 1 eV, HSE06 missed the measured gap by 0.2 eV on average.", "The remaining notes are on the crystal's structure and ground state.", "In r²SCAN+rVV10, a gap as narrow as this crystal's is often half the real one, or less."]}, "run_times": {"this_property": ["HSE06 single point with band energies, 2 runs (4 atoms, 196 k-points): 22 s (bands at 1 k-point) and 44 s (bands at 3 k-points) on 16 vCPUs (AMD EPYC).", "r²SCAN+rVV10 single point with independent-particle optics, 2 runs (4 atoms, 338 k-points): 26 s (1 k-point for the optics, 6 empty bands) and 52 min (21 empty bands) on 4 vCPUs (Intel Xeon).", "Together these used 3.8 vCPU-hours."]}}